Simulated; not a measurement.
{"formula": "Al10Si2O19", "space_group": "Cmc2_1", "property": "effective masses", "method": {"name": "r²SCAN without spin–orbit coupling or phonons, as the bare bands' conductivity masses, averaged over each edge's carriers at 300 K", "program": "The DFT code and BoltzTraP2 26.3.1", "known_error": "We have no test on bands as narrow as its holes', whose masses depend strongly on the functional, and whose real carriers often hop as small polarons, while in our tests the electrons' masses of 12 semiconductors were 8% off HSE06's."}, "notes": ["A carrier's mass is the harmonic mean over directions.", "The distance to the next band is the least at one k-point, among the states within 0.1 eV of the edge.", "Values are capped at 50 mₑ. A heavier mass is only rough, and the interpolation's noise can make it far too light.", "Coordinates of k are in the reciprocal axes of the conventional cell.", "The remaining notes are on the crystal's structure and ground state.", "The gap in r²SCAN is typically 20 to 30% too narrow, by our tests."], "structure": {"cell": {"a": 5.865, "b": 29.972, "c": 7.607}, "sites": [["Al", "4a", 0, 0.0248, 0.0012], ["Al", "4a", 0, 0.1016, 0.3426], ["Al", "4a", 0, 0.2816, 0], ["Al", "4a", 0, 0.3553, 0.3689], ["Al", "4a", 0, 0.3976, 0.849], ["Al", "4a", 0, 0.4697, 0.5187], ["Al", "8b", 0.2427, 0.4408, 0.1726], ["Al", "8b", 0.2455, 0.1896, 0.1862], ["Si", "4a", 0, 0.1195, 0.9625], ["Si", "4a", 0, 0.258, 0.3623], ["O", "4a", 0, 0.0256, 0.607], ["O", "4a", 0, 0.08, 0.1179], ["O", "4a", 0, 0.0989, 0.7688], ["O", "4a", 0, 0.1576, 0.276], ["O", "4a", 0, 0.229, 0.1229], ["O", "4a", 0, 0.2841, 0.5594], ["O", "4a", 0, 0.3044, 0.2302], ["O", "4a", 0, 0.3353, 0.8201], ["O", "4a", 0, 0.4021, 0.2447], ["O", "4a", 0, 0.4221, 0.6476], ["O", "4a", 0, 0.476, 0.1003], ["O", "8b", 0.2318, 0.151, 0.9864], ["O", "8b", 0.2437, 0.2302, 0.3797], ["O", "8b", 0.2453, 0.0912, 0.4591], ["O", "8b", 0.2473, 0.4682, 0.3903]], "relaxed_in": "r²SCAN", "starting_structure": "a calculated one from the Materials Project"}, "values": {"electron_mass_mₑ": 0.54, "electron_masses_by_direction_mₑ": {"along c": 0.46, "along a": 0.5, "along b": 0.71}, "electron_density_of_states_mass_mₑ": 0.52, "effective_density_of_conduction_states_at_300_K_per_cm3": 9.5e+18, "conduction_bottom_at": "Γ", "distance_to_the_next_conduction_band_eV": 0.78, "hole_mass_mₑ": 8.5, "hole_masses_by_direction_mₑ": {"along c": 4.3, "along a": 8.3, "along b": "over 50"}, "hole_density_of_states_mass_mₑ": 8.1, "effective_density_of_valence_states_at_300_K_per_cm3": 5.8e+20, "valence_top_at": "near k = (0.2, 1, 0)", "distance_to_the_next_valence_band_eV": 0.09}, "ground_state": {"method": "r²SCAN", "program": "dft", "energy_above_hull_meV_per_atom": 81, "magnetic_order": "none"}, "notes_on_the_results": {"notes": ["Holes, whose edge lies at a point near k = (0.2, 1, 0): 4.27 mₑ along c, 8.34 along a and 1900 along b, with a harmonic mean of 8.46. Their density-of-states mass, with all bands and valleys, is 8.12 mₑ. At the edge's own wavevector, the next band lies 0.31 eV lower. Among the states within 0.1 eV of the edge, that vertical distance falls to about 0.09 eV.", "The remaining notes are on the crystal's structure and ground state.", "Another structure of this formula, one from the Materials Project in space group Pm, lies 7 meV per atom below the crystal."]}, "run_times": {"this_property": ["r²SCAN single point with band energies, 7 runs (62 atoms, 20 k-points): from 16 s (bands at 1 k-point) to 3.4 min (bands at 320 k-points) on 16 vCPUs (AMD EPYC), summing to 11 min.", "BoltzTraP2, band interpolation and Boltzmann transport (62 atoms, 5 bands, 312 irreducible k-points): 7 s on 4 vCPUs (AMD EPYC).", "Together these used 2.9 vCPU-hours."]}}